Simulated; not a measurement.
{"formula": "V12CrSi3", "space_group": "Pmmm", "property": "Bader charges", "method": {"name": "r²SCAN, with Bader's analysis of the density", "program": "our DFT code", "known_error": "In our tests on over 100 crystals, our DFT code's and VASP's mean charges of an element differed by 0.01 e in the median, and by about 0.3 e at most, in perchlorates, where our DFT code's match a calculation with all the electrons."}, "notes": ["Sites are numbered by element in the order of the structure's list, and are given only where an element's atoms differ by 0.05 e or more.", "A Bader charge is not an oxidation state: in a salt it's usually smaller, and in an alloy it also counts how the atoms share the space.", "Our own script averages the atoms' charges, and gives any maximum of the density on a bond between two like atoms of a non-metal or metalloid to those atoms.", "Electrons between the atoms, as in an electride, count as an atom's unless the density has a maximum there.", "The remaining notes are on the crystal's structure and ground state.", "r²SCAN puts the magnetic metals Cr, Fe and Co too low in energy beside many of their compounds, so one that has been made can seem unstable, most of all where that element is among its competing phases.", "r²SCAN can give a metal moments that are too large, or that the real one lacks, and can choose the wrong order."], "values": {"mean_charges_e": {"V": 0.44, "Cr": -0.85, "Si": -1.48}, "charges_of_unlike_sites_e": {"V1": 0.38, "V2": 0.51, "V3": 0.39, "V4": 0.48, "V5": 0.44}, "mean_basin_volumes_Å3": {"V": 11.4, "Cr": 15.0, "Si": 17.7}}, "structure": {"cell": {"a": 4.668, "b": 4.697, "c": 9.347}, "sites": [["V", "2i", 0.2534, 0, 0], ["V", "2j", 0.2523, 0, 0.5], ["V", "2r", 0, 0.5, 0.1216], ["V", "2r", 0, 0.5, 0.3724], ["V", "4v", 0.5, 0.2545, 0.2487], ["Cr", "1f", 0.5, 0.5, 0], ["Si", "1h", 0.5, 0.5, 0.5], ["Si", "2q", 0, 0, 0.2511]], "relaxed_in": "r²SCAN", "starting_structure": "a calculated one from the Alexandria database"}, "ground_state": {"method": "r²SCAN", "program": "our DFT code", "energy_above_hull_meV_per_atom": 15, "magnetic_order": "ferrimagnetic"}, "run_times": {"this_property": ["Our DFT code, r²SCAN single point with Bader charges (16 atoms, 448 k-points, spin-polarised): 1.9 min on 16 vCPUs (AMD EPYC)."]}}